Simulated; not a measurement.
{"formula": "Mg14MnCrO16", "space_group": "Pmmm", "property": "band gap", "method": {"name": "HSE06, without phonons or spin–orbit coupling", "program": "dft", "known_error": "In our tests on 44 magnetic insulators of 3d metals, HSE06 missed the measured gap, mostly an edge of absorption, by 0.7 eV on average, and was usually too wide."}, "notes": ["The remaining notes are on the crystal's structure and ground state.", "r²SCAN+U can choose the wrong magnetic order, or give one to a crystal that really has none.", "With a U, an order of the d orbitals can distort a crystal far more than it really does."], "caution": "The crystal's structure or ground state is in some doubt; see the notes after the results.", "values": {"band_gap_eV": 2.34, "gap_type": null, "least_direct_gap_eV": null, "sizes_of_the_largest_moments_within_atomic_spheres_μB": {"Mn": 4.16, "Cr": 3.17}}, "structure": {"cell": {"a": 4.23, "b": 8.41, "c": 8.563}, "sites": [["Mg", "1a", 0, 0, 0], ["Mg", "1g", 0, 0.5, 0.5], ["Mg", "2o", 0.5, 0.2503, 0], ["Mg", "2p", 0.5, 0.252, 0.5], ["Mg", "2s", 0.5, 0, 0.2476], ["Mg", "2t", 0.5, 0.5, 0.2535], ["Mg", "4u", 0, 0.252, 0.2512], ["Mn", "1c", 0, 0, 0.5], ["Cr", "1e", 0, 0.5, 0], ["O", "1b", 0.5, 0, 0], ["O", "1d", 0.5, 0, 0.5], ["O", "1f", 0.5, 0.5, 0], ["O", "1h", 0.5, 0.5, 0.5], ["O", "2m", 0, 0.2525, 0], ["O", "2n", 0, 0.2545, 0.5], ["O", "2q", 0, 0, 0.2408], ["O", "2r", 0, 0.5, 0.263], ["O", "4v", 0.5, 0.2498, 0.2496]], "relaxed_in": "r²SCAN+U (U = 1.7 eV on Mn and 1 eV on Cr)", "starting_structure": "a calculated one from the Materials Project"}, "ground_state": {"method": "r²SCAN+U", "program": "dft", "energy_above_hull_meV_per_atom": 48, "band_gap_eV": 0.88, "magnetic_order": "antiferromagnetic"}, "notes_on_the_results": {"notes": ["Whether the gap is direct is left open, since the calculated cell, of 128 atoms, is nearly 64 copies of a smaller one, whose bands it folds together.", "The remaining notes are on the crystal's structure and ground state.", "The crystal's relaxation began in space group P4/mmm with 32 atoms in the primitive cell, and didn't keep that symmetry.", "The lowest calculated mixture of competing phases rests on the fitted energy of Mn, with which that metal's compounds are usually off by 0.1 eV for each of its atoms, and seldom by over 0.3. Alloys and other metal-rich compounds of Mn are left out in r²SCAN+U, and one of them might lower the mixture.", "In rougher runs, whose k-points may differ, another magnetic order lies only 3.3 meV per Mn or Cr atom above the one that is given, and has a gap in r²SCAN+U that is about 0.6 eV wider."]}, "run_times": {"this_property": ["HSE06 single point (128 atoms, 4 k-points, spin-polarised): 87 s on 32 vCPUs (Intel Xeon)."]}}